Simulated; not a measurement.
{"material": "amorphous SiO₂/largely crystalline HfO₂ with an oxide layer of 75% Ba and 25% Ag", "family": "dipole layers between amorphous silica and largely crystalline hafnia", "design": {"dopant": "Ba", "codopant": "Ag", "share": 25}, "added_cations_1e14_per_cm2": {"Ag": 1.81, "Ba": 5.44}, "method": "Learned potentials made this structure. NEP89 quenched the two films, and PET-MAD relaxed them, and then, with every mass set to 25 u, melted the middle of the stack at 5000 K, held it at 3200 K for 4.5 ps, cooled it to 1400 K in 9 ps and then to 100 K, and relaxed it. r²SCAN at 500 eV (PAW, Γ point, dipole correction) then relaxed it for up to 12 steps, towards 0.12 eV/Å. Atoms tagged 0 stayed where the potentials put them, and those tagged 2 moved as one body. The undoped stacks' and crystalline oxides' values were calculated beforehand in the DFT code, with the same PAW files. A threshold shift is the vacuum step of a blank, which is the same stack with a layer of HfO₂, less this stack's.", "check_against_measurements": "This method missed its check: for six elements, differences between mean shifts were 0.32 V off, where 0.25 was allowed and predicting no change gives 0.44. That supports a large change's direction, and not its size. The other quantities are unchecked. No measured shift was compared for Ag. No measured shift was compared for Ba.", "limits": "There is no silicon channel, gate metal or fixed charge, and the layer was put at the interface by hand. The potentials have no explicit long-range electrostatics. PET-MAD's energies favour large dipoles more than r²SCAN's do, so it probably exaggerates differences between layers. The slab's free faces can set its gap. The melt's height is fixed by an assumed volume for each oxide, which the added thickness mostly repeats.", "note": "This is one small glass. Its step scatters from glass to glass by 0.6 to 1.2 V, depending on the layer, so only the mean of many is a prediction. A state's shares are as the DFT code divides it among the atoms, and another division would give other shares.", "zero_of_the_shifts": "The blank only adds HfO₂ to HfO₂, which should shift nothing, yet its vacuum step lies 0.26 ± 0.05 V from that of the stack with no layer, for an unknown cause. So the zero of these shifts is unsure by about that much, and those from the blank were mostly more negative than the measured ones.", "threshold_shift_of_all_cells_V": {"mean": -1.365, "standard_error": 0.095, "cells": 126, "mean_from_the_stack_with_no_layer": -1.102}, "r2SCAN": {"vacuum_step_hafnia_less_silica_eV": 0.007, "slab_gap_eV": 3.223, "highest_filled_state_shares": {"Si": 0.01, "O": 0.48, "Hf": 0.01, "Ba": 0.01, "Ag": 0.48}, "lowest_empty_state_shares": {"Si": 0.09, "O": 0.51, "Hf": 0.0, "Ba": 0.02, "Ag": 0.38}, "threshold_shift_V": -1.168, "largest_force_left_eV_per_angstrom": 0.084, "dopants": {"Ag": {"effective_coordination_number": 2.93, "oxygen_bond_angstrom": 2.251, "share_of_its_oxygens_on_Si": 0.83, "share_of_its_oxygens_on_Hf": 0.17}, "Ba": {"effective_coordination_number": 5.04, "oxygen_bond_angstrom": 2.646, "share_of_its_oxygens_on_Si": 0.58, "share_of_its_oxygens_on_Hf": 0.54}}, "Si_O_Si_bridges": 42, "oxygens_on_one_Si": 12, "O_O_bonds": 0}, "structure_from_the_learned_potentials": {"cell_angstrom": [10.5, 10.5, 30.0], "elements": "Si Si O O Si O Si O Si Si O O O O O O Si O O Si O O Si O O O O O Si O O O O Si O O Si Si O O Si O Si Si O O Si Si O O O O O O Si O O O O O O O Si O O Si O Si Si O O Si O O O O O O Hf O Hf O O O Hf O O O O O O O Hf O O Hf O O O Hf O Hf Hf Hf Hf O Hf O Hf Hf O Hf O O O O O Hf O O Hf Hf O O Hf Hf O O O O O O O O O Hf Hf O O O Hf O Hf Hf O Ba O O Ba O Ba Ba Ba Ba O O Ag O Ag", "tags": "010100001110000111011110010011111110011000011100010101100011100111101110222111122111211111221222111121221221211221212112212121111211122211211112111111111111111", "positions_angstrom": [[4.026, 0.804, 6.28], [7.147, 5.454, 9.115], [7.85, 9.579, 5.434], [7.945, 6.55, 10.004], [6.425, 9.243, 6.191], [7.815, 1.216, 8.648], [9.622, 6.257, 6.109], [5.628, 2.714, 8.927], [4.655, 7.398, 11.812], [2.823, 2.549, 10.869], [1.104, 5.608, 11.829], [0.784, 2.546, 5.589], [5.471, 4.987, 5.64], [0.204, 5.222, 5.408], [9.85, 6.064, 7.728], [5.775, 7.849, 10.646], [7.22, 2.577, 9.388], [2.207, 9.778, 9.585], [6.724, 6.075, 7.701], [7.449, 7.934, 10.756], [10.414, 4.382, 9.858], [3.514, 3.927, 10.291], [0.393, 4.189, 11.397], [9.876, 7.841, 5.762], [8.093, 5.905, 5.599], [4.405, 8.89, 12.465], [2.8, 4.302, 5.528], [1.184, 4.244, 7.601], [1.914, 7.974, 15.658], [6.107, 1.733, 15.169], [1.53, 6.306, 9.256], [2.211, 1.907, 9.484], [7.441, 2.591, 11.02], [4.702, 4.044, 9.231], [5.728, 5.139, 9.85], [3.598, 0.368, 7.813], [8.024, 10.09, 8.557], [1.71, 6.742, 10.811], [7.874, 8.035, 12.276], [4.524, 2.376, 6.124], [1.084, 0.961, 5.892], [5.212, 10.276, 5.807], [9.383, 9.387, 6.004], [8.314, 2.791, 12.456], [1.498, 3.058, 11.698], [3.84, 1.684, 11.674], [1.238, 4.073, 5.99], [2.177, 0.593, 8.602], [4.113, 4.438, 7.781], [2.626, 8.073, 14.186], [6.049, 7.687, 5.793], [3.282, 7.032, 11.011], [2.629, 0.649, 5.411], [7.931, 9.296, 9.967], [6.791, 3.173, 15.167], [6.734, 9.429, 7.794], [9.28, 9.691, 7.609], [1.032, 0.646, 7.48], [7.874, 3.998, 8.876], [9.564, 3.852, 12.265], [0.826, 8.065, 11.044], [10.432, 10.447, 5.31], [4.257, 4.004, 6.223], [8.626, 8.392, 18.464], [5.847, 4.461, 15.382], [1.203, 9.664, 10.906], [10.452, 0.075, 10.835], [0.467, 5.274, 8.622], [3.145, 9.408, 13.384], [1.788, 9.467, 16.301], [1.972, 9.892, 12.363], [6.55, 6.152, 6.106], [5.408, 9.816, 23.878], [7.874, 8.397, 22.535], [2.858, 9.94, 23.991], [8.786, 1.286, 18.243], [8.633, 9.409, 15.594], [8.016, 3.22, 16.27], [2.398, 3.057, 18.472], [10.381, 9.968, 24.034], [9.71, 1.393, 23.681], [5.06, 6.341, 12.905], [0.136, 8.244, 22.005], [0.696, 8.235, 18.232], [9.477, 4.731, 23.548], [8.435, 6.593, 16.543], [1.203, 6.55, 20.241], [9.128, 6.521, 20.15], [0.993, 1.316, 18.298], [0.169, 4.805, 21.956], [2.969, 6.597, 23.919], [7.898, 4.545, 22.364], [4.874, 1.341, 19.99], [0.473, 3.056, 23.827], [8.343, 6.423, 24.009], [6.629, 10.001, 22.308], [2.186, 3.18, 16.455], [9.1, 3.05, 20.097], [5.337, 8.31, 21.85], [2.47, 6.531, 18.607], [5.438, 1.341, 22.072], [5.155, 8.146, 19.753], [4.113, 8.279, 23.429], [1.803, 3.052, 22.302], [9.584, 8.173, 16.684], [2.626, 8.306, 22.015], [1.514, 10.003, 22.385], [3.929, 3.103, 20.181], [4.165, 1.093, 23.682], [10.09, 1.246, 19.812], [6.519, 6.603, 20.402], [9.535, 8.072, 23.586], [0.283, 6.483, 23.89], [6.107, 7.718, 18.094], [2.703, 4.844, 22.074], [1.218, 9.964, 20.224], [5.69, 1.783, 24.69], [4.976, 4.848, 19.885], [5.905, 10.054, 20.206], [8.56, 3.003, 24.39], [6.839, 6.371, 22.491], [10.325, 4.794, 19.887], [7.948, 0.913, 22.96], [9.137, 10.089, 20.429], [4.232, 4.98, 23.583], [7.689, 6.463, 18.585], [1.222, 3.079, 20.233], [6.533, 4.699, 18.659], [3.401, 8.591, 18.755], [3.389, 3.057, 23.752], [3.518, 0.972, 18.574], [5.364, 4.833, 21.928], [3.617, 4.797, 18.31], [5.461, 6.809, 23.865], [2.643, 1.188, 22.16], [1.596, 6.507, 22.32], [7.9, 3.08, 18.362], [1.135, 4.84, 18.309], [5.921, 4.336, 24.369], [0.156, 1.27, 21.987], [2.028, 10.023, 18.295], [9.058, 4.793, 18.262], [10.063, 8.387, 19.954], [6.75, 2.85, 23.45], [3.75, 0.018, 14.324], [6.842, 10.399, 17.13], [7.418, 3.578, 13.605], [6.216, 2.07, 18.868], [5.795, 0.748, 12.83], [8.561, 1.348, 13.01], [3.582, 4.923, 14.839], [7.249, 6.357, 14.187], [10.341, 4.472, 16.062], [9.705, 9.719, 13.226], [3.91, 6.535, 20.075], [2.684, 6.857, 16.549], [4.556, 9.114, 9.186], [0.429, 7.341, 15.367], [2.896, 1.512, 15.475]]}, "structure_after_r2SCAN": {"cell_angstrom": [10.5, 10.5, 30.0], "elements": "Si Si O O Si O Si O Si Si O O O O O O Si O O Si O O Si O O O O O Si O O O O Si O O Si Si O O Si O Si Si O O Si Si O O O O O O Si O O O O O O O Si O O Si O Si Si O O Si O O O O O O Hf O Hf O O O Hf O O O O O O O Hf O O Hf O O O Hf O Hf Hf Hf Hf O Hf O Hf Hf O Hf O O O O O Hf O O Hf Hf O O Hf Hf O O O O O O O O O Hf Hf O O O Hf O Hf Hf O Ba O O Ba O Ba Ba Ba Ba O O Ag O Ag", "tags": "010100001110000111011110010011111110011000011100010101100011100111101110222111122111211111221222111121221221211221212112212121111211122211211112111111111111111", "positions_angstrom": [[4.026, 0.804, 6.28], [7.139, 5.454, 9.113], [7.85, 9.579, 5.434], [7.919, 6.563, 10.003], [6.425, 9.243, 6.191], [7.815, 1.216, 8.648], [9.622, 6.257, 6.109], [5.628, 2.714, 8.927], [4.56, 7.443, 11.817], [2.814, 2.526, 10.842], [1.068, 5.596, 11.809], [0.784, 2.546, 5.589], [5.471, 4.987, 5.64], [0.204, 5.222, 5.408], [9.85, 6.064, 7.728], [5.742, 7.862, 10.697], [7.222, 2.582, 9.355], [2.183, 9.788, 9.58], [6.724, 6.075, 7.701], [7.414, 7.948, 10.75], [10.413, 4.358, 9.837], [3.519, 3.91, 10.301], [0.38, 4.166, 11.378], [9.876, 7.841, 5.762], [8.093, 5.905, 5.599], [4.202, 8.954, 12.358], [2.8, 4.302, 5.528], [1.184, 4.244, 7.601], [1.495, 8.097, 15.454], [5.887, 1.778, 15.0], [1.486, 6.333, 9.257], [2.192, 1.933, 9.44], [7.433, 2.589, 10.97], [4.699, 4.039, 9.235], [5.726, 5.134, 9.853], [3.598, 0.368, 7.813], [8.024, 10.09, 8.557], [1.687, 6.745, 10.815], [7.884, 8.07, 12.247], [4.524, 2.376, 6.124], [1.084, 0.961, 5.892], [5.212, 10.276, 5.807], [9.383, 9.387, 6.004], [8.275, 2.79, 12.397], [1.484, 3.03, 11.672], [3.838, 1.599, 11.567], [1.238, 4.073, 5.99], [2.177, 0.593, 8.602], [4.113, 4.438, 7.781], [2.339, 8.191, 14.05], [6.049, 7.687, 5.793], [3.269, 6.974, 10.951], [2.629, 0.649, 5.411], [7.871, 9.302, 9.958], [6.62, 3.188, 15.001], [6.734, 9.429, 7.794], [9.28, 9.691, 7.609], [1.032, 0.646, 7.48], [7.871, 4.007, 8.848], [9.542, 3.845, 12.245], [0.844, 8.083, 11.09], [10.432, 10.447, 5.31], [4.257, 4.004, 6.223], [8.114, 8.466, 18.236], [5.741, 4.505, 15.238], [1.114, 9.692, 10.852], [10.32, 0.021, 10.658], [0.467, 5.274, 8.622], [2.975, 9.508, 13.303], [1.389, 9.59, 16.095], [1.829, 10.084, 12.297], [6.55, 6.152, 6.106], [4.819, 9.865, 23.682], [7.284, 8.446, 22.34], [2.269, 9.989, 23.796], [8.329, 1.306, 18.063], [8.166, 9.441, 15.374], [7.835, 3.194, 16.093], [1.947, 3.11, 18.31], [9.792, 10.017, 23.838], [9.12, 1.442, 23.486], [4.932, 6.461, 12.981], [-0.453, 8.28, 21.806], [0.204, 8.317, 18.014], [8.888, 4.78, 23.353], [8.042, 6.628, 16.353], [0.663, 6.616, 20.032], [8.603, 6.581, 19.929], [0.548, 1.406, 18.104], [-0.42, 4.864, 21.754], [2.38, 6.646, 23.723], [7.309, 4.594, 22.169], [4.428, 1.408, 19.767], [-0.116, 3.105, 23.632], [7.753, 6.472, 23.813], [6.04, 10.05, 22.112], [1.858, 3.21, 16.284], [8.602, 3.099, 19.891], [4.749, 8.362, 21.648], [1.967, 6.624, 18.443], [4.848, 1.39, 21.877], [4.65, 8.203, 19.55], [3.524, 8.329, 23.234], [1.214, 3.101, 22.106], [9.119, 8.24, 16.49], [2.036, 8.356, 21.82], [0.925, 10.052, 22.189], [3.461, 3.176, 19.899], [3.576, 1.142, 23.486], [9.604, 1.29, 19.618], [5.991, 6.648, 20.191], [8.946, 8.121, 23.39], [-0.307, 6.532, 23.694], [5.59, 7.73, 17.885], [2.114, 4.894, 21.879], [0.674, 10.028, 20.014], [5.101, 1.833, 24.494], [4.501, 4.937, 19.654], [5.411, 10.102, 20.008], [7.971, 3.052, 24.194], [6.25, 6.421, 22.296], [9.825, 4.85, 19.682], [7.359, 0.962, 22.765], [8.619, 10.143, 20.234], [3.643, 5.03, 23.388], [7.213, 6.503, 18.367], [0.717, 3.131, 20.047], [6.084, 4.73, 18.458], [2.894, 8.654, 18.581], [2.8, 3.106, 23.557], [3.067, 0.985, 18.399], [4.782, 4.894, 21.718], [3.179, 4.918, 18.05], [4.872, 6.858, 23.67], [2.054, 1.238, 21.965], [1.007, 6.556, 22.125], [7.471, 3.116, 18.154], [0.697, 4.874, 18.132], [5.332, 4.385, 24.174], [-0.425, 1.332, 21.797], [1.545, 10.099, 18.104], [8.61, 4.846, 18.052], [9.533, 8.455, 19.747], [6.161, 2.899, 23.255], [3.654, 0.041, 14.286], [6.372, 10.399, 16.974], [7.305, 3.57, 13.47], [5.769, 2.096, 18.628], [5.796, 0.655, 12.773], [8.534, 1.365, 12.977], [3.445, 5.043, 15.085], [7.206, 6.26, 13.947], [10.039, 4.523, 15.869], [9.661, 9.741, 13.229], [3.396, 6.596, 19.886], [2.167, 6.959, 16.386], [4.594, 9.272, 9.317], [-0.002, 7.545, 15.083], [2.693, 1.587, 15.294]]}, "run_times": ["melt and quench of 2 cells with the learned potential PET-MAD, 64 runs (159 atoms): 2,078 to 5,082 s each on 4 vCPUs (AMD EPYC, Intel Xeon).", "r²SCAN relaxation, 126 runs (159 atoms): 127 to 819 s each on 16 vCPUs (AMD EPYC, Intel Xeon).", "HSE06 single point, 4 runs (159 atoms): 568 to 1,014 s each on 16 vCPUs (AMD EPYC, Intel Xeon)."]}